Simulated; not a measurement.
{"formula": "Na3AlH6", "space_group": "P2_1/c", "property": "dielectric response", "method": {"name": "r²SCAN perturbation theory, at 0 K", "program": "dft", "known_error": "In our tests against measurements, in r²SCAN, electronic permittivities of main-group and closed-shell compounds were typically 4% too high (65 crystals), and static ones under 20 were 4% off (85, mostly measured at room temperature)."}, "notes": ["The indices and the reflectance, at normal incidence, hold well below the gap and above the vibrations, and the polarisability is by Clausius and Mossotti's relation. A single permittivity is a mean over directions, and the single index and the reflectance follow from the mean electronic permittivity. The principal indices are listed lowest first, and the birefringence is their spread.", "Tensors have x along a and y in the plane of a and b, and a Born tensor is that of the atom at its site's listed position, with a row for each direction of the field. An element's sites are numbered in the structure's order.", "The listed frequencies are harmonic, at Γ and transverse, with each degenerate set given once. Stability away from Γ wasn't calculated.", "The remaining notes are on the crystal's structure and ground state.", "The gap in r²SCAN is typically 20 to 30% too narrow, by our tests."], "values": {"static_permittivity": 9.11, "electronic_permittivity": 3.08, "ionic_permittivity": 6.03, "refractive_index": 1.75, "principal_refractive_indices": [1.753, 1.753, 1.757], "birefringence": 0.004, "reflectance_below_the_gap": 0.075, "electronic_polarisability_Å3_per_formula_unit": 10.9, "static_permittivity_tensor": [[8.25, 0, 0.31], [0, 8.35, 0], [0.31, 0, 10.7]], "electronic_permittivity_tensor": [[3.08, 0, 0], [0, 3.07, 0], [0, 0, 3.08]], "born_charges_e": [{"site": "Na1", "mean": 1.02, "tensor": [[1.01, -0.02, 0.05], [0.05, 1.03, 0], [-0.05, 0.02, 1.02]]}, {"site": "Na2", "mean": 1.04, "tensor": [[1.04, 0, -0.02], [-0.01, 1.02, 0.04], [0, 0.06, 1.06]]}, {"site": "Al", "mean": 2.05, "tensor": [[2.05, -0.05, -0.05], [-0.01, 2.08, 0], [0.03, 0.03, 2.03]]}, {"site": "H1", "mean": -0.85, "tensor": [[-0.75, 0.03, -0.14], [0, -0.71, 0.07], [-0.15, 0.06, -1.11]]}, {"site": "H2", "mean": -0.86, "tensor": [[-1.02, 0.18, 0.05], [0.2, -0.83, -0.08], [0.05, -0.04, -0.73]]}, {"site": "H3", "mean": -0.86, "tensor": [[-0.8, -0.19, 0.1], [-0.19, -1.04, 0.11], [0.1, 0.11, -0.74]]}], "infrared_active_frequencies_cm-1": [108, 117, 120, 149, 156, 161, 162, 184, 192, 219, 222, 223, 244, 253, 256, 702, 705, 726, 758, 778, 816, 842, 847, 872, 925, 935, 998, 1333, 1342, 1364, 1373, 1394, 1397], "permittivity_that_each_adds": [0.12, 0.04, 0.05, 0.56, 0.05, 0.02, 0.55, 0.09, 0.07, 0.5, 0.27, 0.6, 0.28, 0.0, 0.12, 0.02, 0.48, 0.4, 0.57, 0.07, 0.13, 0.32, 0.06, 0.21, 0.05, 0.03, 0.01, 0.05, 0.11, 0.09, 0.0, 0.08, 0.01], "other_optical_frequencies_cm-1": [121, 132, 140, 157, 163, 175, 372, 379, 436, 464, 538, 581, 923, 943, 988, 998, 1011, 1017, 1193, 1225, 1244, 1365, 1585, 1590], "highest_polar_longitudinal_frequency_cm-1": 1486}, "measured": ["Measured: highest zone-centre phonon 1556 cm⁻¹ (Raman)."], "structure": {"cell": {"a": 5.312, "b": 5.503, "c": 9.297, "beta": 124.8}, "sites": [["Na", "2a", 0, 0, 0], ["Na", "4e", 0.2581, 0.0482, 0.7474], ["Al", "2d", 0.5, 0, 0.5], ["H", "4e", 0.1841, 0.045, 0.283], ["H", "4e", 0.2732, 0.6699, 0.0443], ["H", "4e", 0.3994, 0.2327, 0.0612]], "relaxed_in": "r²SCAN", "starting_structure": "a measured one, of the deuterated compound, from the Crystallography Open Database"}, "ground_state": {"method": "r²SCAN", "program": "dft", "energy_above_hull_meV_per_atom": 0, "magnetic_order": "none"}, "notes_on_the_results": {"notes": ["Of the 6.03 that the ions add to the mean permittivity, 0.60 comes from the vibration at 223 cm⁻¹ (kinetic energy 63% Al and 29% Na), 0.57 from that at 758 cm⁻¹ (89% H and 11% Al) and 0.56 from that at 149 cm⁻¹ (53% Al and 38% Na). The lowest vibration that adds 0.1 or more is at 108 cm⁻¹ (83% Na and 15% Al), and adds 0.12. The polar vibrations' mean frequency, weighted by what each adds and taken over inverse squares, is 235 cm⁻¹.", "The lowest optical vibration's kinetic energy is 83% Na and 15% Al, and the highest one's 100% H.", "The structure's symmetry forbids piezoelectricity."]}, "run_times": {"this_property": ["r²SCAN DFPT Γ-point phonons, permittivity and Born charges with their ground state (20 atoms, 36 k-points, further k-points of its own for the field's response): 33 s on 16 vCPUs (AMD EPYC)."]}}